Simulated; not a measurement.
{"formula": "Co2Ni3As2", "space_group": "Ibam", "property": "electric field gradients and quadrupole couplings", "method": {"name": "r²SCAN", "program": "our DFT code", "known_error": "In our tests on 74 crystals, none a known magnet or with a U, 83 quadrupole couplings lay typically 10% from the measured ones, but small ones can be far off, and in four salts with nearly degenerate d orbitals Fe's Mössbauer splittings were mostly 1.6 to 3 times too large."}, "notes": ["The gradients are for atoms at rest. Vzz is the tensor's principal value of largest size. A coupling is the size of eQVzz/h, for the isotope's tabulated quadrupole moment Q (Stone, IAEA, INDC(NDS)-0833, 2021). A site's number counts its element's sites in the structure's order.", "The gradients are those of the magnetic state, whose order, uneven filling of the orbitals or slight distortion can give a site a gradient or an asymmetry that the structure's symmetry forbids. Where it makes a site's atoms differ, the largest is given. An NQR line leaves out the hyperfine field of that order, which would split it.", "The remaining notes are on the crystal's structure and ground state.", "r²SCAN puts the magnetic metals Cr, Fe and Co too low in energy beside many of their compounds, so one that has been made can seem unstable, most of all where that element is among its competing phases.", "r²SCAN can give a metal moments that are too large, or that the real one lacks, and can choose the wrong order."], "caution": "Some of these results are doubtful; see the notes after them.", "values": {"sites": {"Co": {"Vzz_1e21_V_per_m2": 3.42, "asymmetry": 0.86, "isotope": "59Co", "quadrupole_coupling_size_MHz": 34.7, "highest_NQR_line_MHz": 6.86}, "Ni1": {"Vzz_1e21_V_per_m2": -0.39, "asymmetry": 0.29, "isotope": "61Ni", "quadrupole_coupling_size_MHz": 1.52, "highest_NQR_line_MHz": 0.772}, "Ni2": {"Vzz_1e21_V_per_m2": -1.88, "asymmetry": 0.05, "isotope": "61Ni", "quadrupole_coupling_size_MHz": 7.36, "highest_NQR_line_MHz": 3.68}, "As": {"Vzz_1e21_V_per_m2": -7.06, "asymmetry": 0.4, "Vzz_axis": "at 17° to its shortest bond (to Ni)", "isotope": "75As", "quadrupole_coupling_size_MHz": 53.1, "highest_NQR_line_MHz": 27.3}}}, "structure": {"cell": {"a": 5.652, "b": 11.088, "c": 5.184}, "sites": [["Co", "8g", 0, 0.231, 0.25], ["Ni", "4a", 0, 0, 0.25], ["Ni", "8j", 0.1735, 0.4069, 0], ["As", "8j", 0.2315, 0.6233, 0]], "relaxed_in": "r²SCAN", "starting_structure": "a calculated one, made by putting other elements into a structure from the Materials Project or the Crystallography Open Database and relaxing it with the learned potential PET-OMat"}, "ground_state": {"method": "r²SCAN", "program": "our DFT code", "energy_above_hull_meV_per_atom": 110, "magnetic_order": "antiferromagnetic"}, "notes_on_the_results": {"notes": ["By Löwdin's projections, As's p orbital along the axis of Vzz holds 1.32 electrons, and the two across it 1.28 each on average. These counts move charge from anions to cations, so they compare only between sites with like neighbours, and to about 0.03 electron. In our tests an imbalance of under 0.2 electron followed the gradient poorly.", "The gradient at Ni1 and Ni2 is less sure than the known error says. In our repeats of gradients over 0.3 × 10²¹ V/m² that passed our other checks, our DFT code's and VASP's sizes differed by over a quarter at 17 of 48 sites of Ni and 12 of 44 of Ir, against 4% of all others.", "At Co, Ni1 and Ni2, a coarser mesh of k-points may change the gradient by up to a quarter, or by 0.04 × 10²¹ V/m² where it is small.", "Where the asymmetry is near 1, Vzz's sign and axis say little."]}, "run_times": {"this_property": ["Our DFT code, r²SCAN single point with electric field gradients, 2 runs (28 atoms, spin-polarised): 3.3 min (168 k-points) and 3.8 min (320 k-points) on 16 vCPUs (Intel Xeon).", "Our DFT code, r²SCAN single point (28 atoms, 294 k-points, spin-polarised): 3.7 min on 16 vCPUs (Intel Xeon).", "Together these used 2.9 vCPU-hours."]}}